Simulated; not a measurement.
{"fragment": "W(CH3)Cl4", "formula": "WCH3Cl4", "face": "W(110)", "about": "Part of a network of reactions for the thermal atomic layer deposition of W on itself. The slab was cut from the crystal at rev-vdW-DF2's lattice (a = 3.172 Å), and is 6.7 Å thick, with its lowest 50% of atoms held. In rev-vdW-DF2's tests of this slab with Cl, CO and an adatom, a finer k-mesh than the energies' moved an energy of adsorption by up to 0.04 eV (2.1%), a wider cell (where the site was the same) by 0.010 eV (0.5%), and more held layers by 0.02 eV (0.8%), where the percentages are of those energies' mean size.", "method": "Plane-wave PAW DFT. rev-vdW-DF2 made the structures and vibrations, from starts that learned potentials proposed, and r²SCAN+rVV10, optB88-vdW and RPBE are single points on those structures. optB88-vdW is close kin to rev-vdW-DF2, so their agreement shows little, and RPBE has no dispersion, so it binds large fragments too weakly. A star marks what is adsorbed. Each fragment is alone in its cell on a clean face, where a film that grows is crowded and rough. Energies are electronic, with no zero-point energy unless they say so. The slab is W64, with its lowest 32 atoms held, in a cell of 1.14 nm² by 25 Å, with a dipole correction. Its k-mesh is 3×3 for structures and 3×3 for energies, which are extrapolated from a Gaussian smearing of 0.2 eV. Each energy had a search for lower electronic states. rev-vdW-DF2's also tested for a magnet, and the other methods have spin only where it found one. Free molecules and solids were relaxed in rev-vdW-DF2 too, in cells and meshes of their own, and each method has one cutoff for them and the slab. Atoms count as bonded within 1.22 times the sum of their covalent radii plus 0.1 Å, and hollows of different stacking aren't told apart. Wavenumbers are with the slab held still, so by the reduced mass the stretch of a bond to one of its atoms is too low, by up to about half where that atom is much the lighter.", "search": "The learned potential PET-MAD relaxed 112 starts, which were made by docking it at random sites. It then tried 96 changes to the lowest. Another learned potential relaxed 144 more starts. DFT relaxed 5 of the proposed structures.", "known_errors": ["Against 9 binding energies of H, O and small molecules on Ru, Rh and Ir, derived from measurements, the mean absolute error was 0.33 eV (29% of the mean size) in rev-vdW-DF2, 0.49 (43%) in r²SCAN+rVV10, 0.33 (29%) in optB88-vdW and 0.29 (25%) in RPBE. In rev-vdW-DF2, all of them were too strong. RPBE's error is mostly that of NH₃ and two alkanes, which it binds too weakly or not at all. In rev-vdW-DF2, 7 differences between them of over 0.2 eV (0.61 on average) were 25% off, and 100% had the right sign. So rev-vdW-DF2 missed our pass mark (0.2 eV and 25%, with differences under 50% off and 85% right in sign). Trends between faces are barely tested. No measured case had a halogen, a precursor or a large ligand, or was on Mo or a compound.", "In all 26 whole reactions that were checked against tabulated enthalpies (of metal halides, carbonyls and RuO₄), all four methods put the way from the gaseous precursor to the film too far uphill, by a mean 1.6 to 1.9 eV a molecule (47% to 57% of the mean size). Their spread doesn't show this error, and how it's shared among the steps is unknown.", "A random 75 early fragments were searched again, about three times as hard and from another seed. In rev-vdW-DF2 that found a state over 0.1 eV lower (3% of a mean formation energy) in 6 of them, by at most 0.8 eV. The larger ones among them had had about 50 to 65 starts on PET-MAD, where later ones have 112."], "first_starts_that_became_something_else_on_PET-MAD": {"W(CH3)Cl3* + Cl*": 49, "W(CH3)Cl2* + 2 Cl*": 17, "W(CH3)Cl* + 3 Cl*": 3, "W(CH2)Cl2* + 2 Cl* + H*": 1}, "formation_energy_eV": {"reaction": "W(solid) + CH4(g) + 4 HCl(g) → W(CH3)Cl4* + 2.5 H2(g)", "rev-vdW-DF2": -4.93, "r²SCAN+rVV10": -5.35, "optB88-vdW": -5.12, "RPBE": -2.68, "range": "2.67 eV, 59% of their mean size (0.42 eV without RPBE)", "signs": "agree"}, "in_rev-vdW-DF2": {"bonded": "W to 4 W; Cl to 1 W (×3); Cl to 2 W", "bonds_to_the_slab_Å": {"W1–W(s)": [2.62, 2.8, 2.99, 3.08], "Cl6–W(s)": [2.46], "Cl7–W(s)": [2.47], "Cl8–W(s)": [2.57, 2.6], "Cl9–W(s)": [2.5]}, "own_bonds_Å": {"W1–C2": 2.21, "C2–H3": 1.1, "C2–H4": 1.1, "C2–H5": 1.1, "W1–Cl6": 2.46, "W1–Cl7": 2.43, "W1–Cl8": 2.64, "W1–Cl9": 2.42}, "bader_charge_e": -1.35, "bader_charges_e": {"W1": 1.19, "C2": -0.34, "H3": -0.0, "H4": -0.01, "H5": -0.0, "Cl6": -0.55, "Cl7": -0.54, "Cl8": -0.57, "Cl9": -0.53}, "work_function_eV": {"clean": 5.02, "with_it": 5.01}, "d_band_centre_of_the_bonded_atoms_when_clean_eV": 0.0, "largest_move_of_a_slab_atom_Å": 0.14, "wavenumbers_cm-1": "55 57 77 109 116 129 139 149 161 163 185 198 225 231 245 275 284 288 470 663 715 1172 1399 1401 2926 2998 3021", "poses_and_their_eV_above_it_on_the_structures_mesh": [["W to 4 W; Cl to 1 W (×3); Cl to 2 W", 0.0], ["W to 3 W; Cl to 1 W (×2); Cl to 2 W (×2)", 0.54], ["W to 4 W; Cl to 1 W (×2); Cl to 3 W (×2)", 0.55]], "structure_Å": "W1 0.00 0.00 2.18; C2 0.24 0.29 4.36; H3 -0.46 1.03 4.77; H4 1.27 0.64 4.56; H5 0.10 -0.66 4.89; Cl6 1.99 -1.39 2.57; Cl7 -2.08 1.20 2.53; Cl8 0.85 2.50 2.16; Cl9 -1.20 -2.07 2.54; W(s) -1.00 -1.57 0.09; W(s) -1.87 1.02 0.08; W(s) 1.75 -1.47 0.12; W(s) 0.92 1.11 -0.01; W(s) -0.07 3.69 0.04"}, "run_times": ["a search for a fragment's poses with the learned potential PET-MAD (73 atoms): 675 s on 16 vCPUs (Intel Xeon).", "relaxations with a learned potential, and not DFT (73 atoms): 24 s on one shared H100.", "rev-vdW-DF2 relaxation of a slab, 6 runs (64 to 73 atoms): 78 to 1,498 s each on 16 vCPUs (AMD EPYC, Intel Xeon).", "rev-vdW-DF2 single point on a slab, with a search for lower electronic states, 3 runs (64 to 73 atoms): 122 to 587 s each on 16 vCPUs (AMD EPYC, Intel Xeon).", "r²SCAN+rVV10 single point on a slab, with a search for lower electronic states, 2 runs (64 to 73 atoms): 151 to 227 s each on 16 vCPUs (AMD EPYC, Intel Xeon).", "optB88-vdW single point on a slab, with a search for lower electronic states, 2 runs (64 to 73 atoms): 45 to 70 s each on 16 vCPUs (AMD EPYC).", "RPBE single point on a slab, with a search for lower electronic states, 2 runs (64 to 73 atoms): 29 to 87 s each on 16 vCPUs (AMD EPYC, Intel Xeon).", "rev-vdW-DF2 force constants of an adsorbate by finite differences in the DFT code, 2 runs (73 atoms): 613 to 1,679 s each on 16 vCPUs (AMD EPYC, Intel Xeon)."]}